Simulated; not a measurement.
{"material": "La₀.₅Y₀.₅Al₀.₇₅Sc₀.₂₅O₃/YScO₃ on SrTiO₃(001)", "family": "junctions of perovskite oxides", "design": {"substrate": "SrTiO3", "face": "001", "first": "La0.5Y0.5Al0.75Sc0.25O3", "second": "YScO3"}, "junction": "La₀.₅Y₀.₅Al₀.₇₅Sc₀.₂₅O₃/YScO₃ on SrTiO₃(001)", "structure": "perovskite", "substrate": "SrTiO₃", "face": "(001)", "method": {"program": "dft", "version": "0.2.0 for most permittivities and relaxations of superlattices", "settings": "PAW at 520 eV. Each layer is relaxed in r²SCAN as a strained bulk crystal. Its band edges are those of a dielectric-dependent hybrid, which is PBE0 with its share of exact exchange set once to the inverse of the layer's electronic permittivity in r²SCAN. r²SCAN adds the shifts from a finer k-mesh and from spin–orbit coupling. The potentials at the atoms of an r²SCAN superlattice line up the two layers, whose middles are held while the interfaces relax, and the barriers are the mean of its two interfaces'."}, "check_against_measurements": {"summary": "The barrier for holes was compared with five measured junctions (Schafranek et al., 2011; Treske et al., 2015; Baniecki et al., 2017; Kim et al., 2019; Hoffmann et al., 2026), which are too few for a verdict. Two of the five are photoemission values that their authors think 0.3 and 0.4 eV too small, and two more junctions were left out since laboratories disagree. Its mean error was 0.58 eV in a value, more than the measured values' mean size of 0.34 eV, and 0.43 eV in a change between two junctions, which beats predicting no change (0.73 eV) only through one of the five. Two barriers calculated as 1.1 eV were measured as 0.16 and 0.30 eV, and one calculated as −0.54 eV as 0.15 eV. HSE06, which hadn't been chosen beforehand, did better on the same five, with 0.37 eV in a value and 0.16 eV in a change. The barrier for electrons did worse than predicting no change, with a mean error of 1.2 eV on six junctions, whose values were derived from valence offsets and gaps, or from tunnelling fits that their authors call underestimates (Kim et al., 2017 and 2019; Cho et al., 2021). Alloys and the gaps are unchecked.", "properties": {"barrier for holes": {"bar": "missed, with too few cases, an error in a change of 0.43 eV, against a bar of 0.35 and 0.73 for predicting no change, and an error in a value of 0.58 eV, against a bar of 0.17", "least_change_taken_as_resolved": "0.75 eV"}}, "failed": {"barrier for electrons": "an error in a change of 0.83 eV, against a bar of 0.13 and 0.27 for predicting no change"}}, "warnings": "An alloy is one small ordered cell, the interfaces are undoped, and the atoms don't vibrate. Whether a layer could be grown, or would relax its strain, separate or take another structure, is untested. Each bulk layer keeps a centre of inversion, so a ferroelectric is calculated unpolarised. The superlattice's free planes can polarise. In five junctions with a titanate, barring their moves in the plane changed the r²SCAN line-up by up to 0.05 eV. Relaxed in the DFT code's r²SCAN, eleven alloys' lattice constants lay from 0.1% below to 0.8% above the interpolated ones, so an alloy's strains can be out by that much. Two B cations in equal amounts are in rock-salt order, whose gap may be far from a random alloy's. The layers share an AO plane at one interface and a BO₂ plane at the other, and the barriers are the mean of the two. Those planes leave no charge even where the cations' valences differ, so any electron gas is left out.", "definitions": "The barrier for electrons is the second layer's conduction edge less the first's, and that for holes is the first's valence edge less the second's. Of the four methods, the last is the result, and the only one that the check against measurements speaks of. The substrate only sets the lattice in the plane. Strain is positive under tension, against a lattice that in an alloy is interpolated linearly between calculated ones.", "barriers_from_the_first_layer_into_the_second_eV": {"r²SCAN": {"electrons": 0.08, "holes": -0.017}, "HSE06": {"electrons": 0.082, "holes": -0.06}, "dielectric-dependent hybrid": {"electrons": 0.044, "holes": -0.1}, "that hybrid with spin–orbit coupling": {"electrons": 0.037, "holes": -0.093}}, "calculated_alignment": "between straddling and staggered, as one barrier is under 0.1 eV", "layers": [{"material": "La₀.₅Y₀.₅Al₀.₇₅Sc₀.₂₅O₃", "is_an_ordered_model_of_an_alloy": true, "strains_along_the_cell_vectors_in_the_plane_percent": [2.51, 2.51], "principal_strains_in_the_plane_percent": [2.51, 2.51], "strain_along_the_growth_percent": -1.45, "mean_bonds_A": {"Al–O": 1.946, "Sc–O": 2.08}, "mean_B_O_B_angles_degrees": {"in the plane": 155.0, "across the plane": 152.0}, "electronic_permittivity_r2scan": 4.22, "share_of_exact_exchange": 0.237, "orbitals_of_the_edges_r2scan": {"valence": {"O 2p": 0.975, "La 5p": 0.009}, "conduction": {"O 2s": 0.017, "O 2p": 0.043, "Al 3p": 0.01, "Sc 3d": 0.403, "La 5d": 0.126, "La 4f": 0.268, "Y 4d": 0.132}}, "gap_eV": {"r²SCAN": 4.952, "HSE06": 6.272, "dielectric-dependent hybrid": 6.899, "that hybrid with spin–orbit coupling": 6.891}, "structure_before_relaxing_A": {"symbols": ["O", "O", "O", "O", "O", "O", "O", "O", "O", "O", "O", "O", "Al", "Al", "Al", "Sc", "La", "Y", "La", "Y"], "cell": [[5.524, 0.0, 0.0], [0.0, 5.524, 0.0], [0.0, 0.0, 7.509684]], "positions": [[1.2429, 1.5191, -0.187722], [4.0049, 1.2429, 0.187722], [1.5191, 4.2811, -0.187722], [4.2811, 4.0049, 0.187722], [0.276229, 0.0, 1.877421], [2.485771, 2.762, 1.877421], [1.2429, 1.5191, 3.942564], [4.0049, 1.2429, 3.56712], [1.5191, 4.2811, 3.942564], [4.2811, 4.0049, 3.56712], [-0.276229, 0.0, 5.632263], [3.038229, 2.762, 5.632263], [0.0, 0.0, 0.0], [2.762, 2.762, 0.0], [0.0, 0.0, 3.754842], [2.762, 2.762, 3.754842], [2.762, 0.0, 1.877421], [0.0, 2.762, 1.877421], [2.762, 0.0, 5.632263], [0.0, 2.762, 5.632263]]}, "structure_after_relaxing_A": {"symbols": ["O", "O", "O", "O", "O", "O", "O", "O", "O", "O", "O", "O", "Al", "Al", "Al", "Sc", "La", "Y", "La", "Y"], "cell": [[5.524, 0.0, 0.0], [0.0, 5.524, 0.0], [0.023542, -0.01139, 7.511645]], "positions": [[1.207925, 1.562559, 7.163665], [4.019525, 1.237492, 0.293474], [1.528017, 4.275118, 7.218171], [4.339617, 3.950051, 0.347979], [0.395964, 0.190633, 1.850142], [2.266895, 2.784353, 1.770041], [1.055028, 1.595885, 4.098327], [3.999657, 1.088975, 3.483462], [1.547885, 4.423635, 4.028183], [4.492514, 3.916725, 3.413318], [5.151577, -0.202023, 5.661502], [3.280647, 2.728257, 5.741603], [-0.0, -0.0, 0.0], [2.762, 2.762, 0.0], [0.011771, -0.005695, 3.755822], [2.773771, 2.756305, 3.755822], [2.799027, -0.17329, 1.842209], [-0.02021, 2.489191, 1.835884], [2.748515, 0.1619, 5.669436], [0.043752, 3.023419, 5.675761]]}}, {"material": "YScO₃", "is_an_ordered_model_of_an_alloy": false, "strains_along_the_cell_vectors_in_the_plane_percent": [-0.9, -0.9], "principal_strains_in_the_plane_percent": [-0.9, -0.9], "strain_along_the_growth_percent": 1.2, "mean_bonds_A": {"Sc–O": 2.094}, "mean_B_O_B_angles_degrees": {"in the plane": 141.0, "across the plane": 137.8}, "electronic_permittivity_r2scan": 4.34, "share_of_exact_exchange": 0.23, "orbitals_of_the_edges_r2scan": {"valence": {"O 2p": 0.965, "Y 4p": 0.006, "Y 4d": 0.026}, "conduction": {"O 2p": 0.058, "Sc 3d": 0.841, "Y 4d": 0.101}}, "gap_eV": {"r²SCAN": 5.015, "HSE06": 6.294, "dielectric-dependent hybrid": 6.843, "that hybrid with spin–orbit coupling": 6.835}, "structure_before_relaxing_A": {"symbols": ["O", "O", "O", "O", "O", "O", "O", "O", "O", "O", "O", "O", "Sc", "Sc", "Sc", "Sc", "Y", "Y", "Y", "Y"], "cell": [[5.524, 0.0, 0.0], [0.0, 5.524, 0.0], [0.0, 0.0, 7.925734]], "positions": [[1.2429, 1.5191, -0.198139], [4.0049, 1.2429, 0.198139], [1.5191, 4.2811, -0.198139], [4.2811, 4.0049, 0.198139], [0.276206, 0.0, 1.981434], [2.485794, 2.762, 1.981434], [1.2429, 1.5191, 4.161006], [4.0049, 1.2429, 3.764728], [1.5191, 4.2811, 4.161006], [4.2811, 4.0049, 3.764728], [-0.276206, 0.0, 5.944301], [3.038206, 2.762, 5.944301], [0.0, 0.0, 0.0], [2.762, 2.762, 0.0], [0.0, 0.0, 3.962867], [2.762, 2.762, 3.962867], [2.762, 0.0, 1.981434], [0.0, 2.762, 1.981434], [2.762, 0.0, 5.944301], [0.0, 2.762, 5.944301]]}, "structure_after_relaxing_A": {"symbols": ["O", "O", "O", "O", "O", "O", "O", "O", "O", "O", "O", "O", "Sc", "Sc", "Sc", "Sc", "Y", "Y", "Y", "Y"], "cell": [[5.524, 0.0, 0.0], [0.0, 5.524, 0.0], [0.0, 0.0, 7.977825]], "positions": [[1.083969, 1.679674, 7.428888], [3.845969, 1.082326, 0.548937], [1.678031, 4.441674, 7.428888], [4.440031, 3.844326, 0.548937], [0.709903, 0.29932, 1.994456], [2.052097, 3.06132, 1.994456], [1.083969, 1.679674, 4.537849], [3.845969, 1.082326, 3.439976], [1.678031, 4.441674, 4.537849], [4.440031, 3.844326, 3.439976], [4.814097, -0.29932, 5.983369], [3.471903, 2.46268, 5.983369], [-0.0, 0.0, 0.0], [2.762, 2.762, 0.0], [0.0, -0.0, 3.988913], [2.762, 2.762, 3.988913], [2.865009, -0.308366, 1.994456], [-0.103009, 2.453634, 1.994456], [2.658991, 0.308366, 5.983369], [0.103009, 3.070366, 5.983369]]}}], "superlattice": {"thicknesses_A": {"La₀.₅Y₀.₅Al₀.₇₅Sc₀.₂₅O₃": 20.7, "YScO₃": 25.9}, "atoms_held": [1, 3, 6, 8, 11, 14, 17, 20, 23, 26, 29, 31, 34, 36, 39, 42, 45, 48, 51, 53, 56, 59, 63, 66, 70, 73, 76, 79, 82, 85, 89, 92, 95, 98, 102, 105, 108, 111, 115, 118], "structure_before_relaxing_A": {"symbols": ["O", "O", "O", "O", "O", "O", "O", "O", "O", "O", "O", "O", "O", "O", "O", "O", "O", "O", "O", "O", "O", "O", "O", "O", "O", "O", "O", "O", "O", "O", "O", "O", "O", "Al", "Al", "Al", "Al", "Al", "Al", "Al", "Al", "Sc", "Sc", "Sc", "La", "La", "La", "Y", "Y", "Y", "La", "La", "Y", "Y", "Y", "O", "O", "O", "O", "O", "O", "O", "O", "O", "O", "O", "O", "O", "O", "O", "O", "O", "O", "O", "O", "O", "O", "O", "O", "O", "O", "O", "O", "O", "O", "O", "O", "O", "O", "O", "O", "O", "O", "O", "Sc", "Sc", "Sc", "Sc", "Sc", "Sc", "Sc", "Sc", "Sc", "Sc", "Sc", "Sc", "Sc", "Y", "Y", "Y", "Y", "Y", "Y", "Y", "Y", "Y", "Y", "Y", "Y", "Y"], "cell": [[5.524, 0.0, 0.0], [0.0, 5.524, 0.0], [0.064741, -0.031323, 46.584955]], "positions": [[1.249124, 1.542626, 46.236975], [1.207925, 1.562559, 7.163665], [1.231467, 1.551169, 14.67531], [4.043067, 1.226102, 7.805119], [4.066609, 1.214712, 15.316764], [1.569216, 4.255186, 46.291481], [1.528017, 4.275118, 7.218171], [1.551559, 4.263728, 14.729816], [4.363159, 3.938661, 7.859624], [4.386701, 3.927271, 15.371269], [0.395964, 0.190633, 1.850142], [0.419506, 0.179243, 9.361787], [0.443048, 0.167853, 16.873432], [2.266895, 2.784353, 1.770041], [2.290437, 2.772963, 9.281686], [2.313979, 2.761573, 16.793331], [1.055028, 1.595885, 4.098327], [1.07857, 1.584495, 11.609972], [1.102112, 1.573105, 19.121617], [3.999657, 1.088975, 3.483462], [4.023199, 1.077585, 10.995107], [4.046741, 1.066195, 18.506752], [1.547885, 4.423635, 4.028183], [1.571427, 4.412245, 11.539828], [1.594969, 4.400855, 19.051473], [4.492514, 3.916725, 3.413318], [4.516056, 3.905335, 10.924963], [4.539598, 3.893945, 18.436608], [5.151577, 5.321977, 5.661502], [5.175119, 5.310587, 13.173147], [3.280647, 2.728257, 5.741603], [3.304189, 2.716867, 13.253248], [3.327731, 2.705477, 20.764893], [0.0, 0.0, 0.0], [0.023542, 5.51261, 7.511645], [0.047084, 5.50122, 15.02329], [2.785542, 2.75061, 7.511645], [2.809084, 2.73922, 15.02329], [0.011771, 5.518305, 3.755822], [0.035313, 5.506915, 11.267467], [0.058855, 5.495525, 18.779112], [2.773771, 2.756305, 3.755822], [2.797313, 2.744915, 11.267467], [2.820855, 2.733525, 18.779112], [2.799027, 5.35071, 1.842209], [2.822569, 5.33932, 9.353854], [2.846111, 5.32793, 16.865499], [5.50379, 2.489191, 1.835884], [5.527332, 2.477801, 9.347529], [0.026874, 2.466411, 16.859174], [2.748515, 0.1619, 5.669436], [2.772057, 0.15051, 13.181081], [0.043752, 3.023419, 5.675761], [0.067294, 3.012029, 13.187406], [0.090836, 3.000639, 20.699051], [1.14871, 1.648351, 22.102543], [1.14871, 1.648351, 30.080368], [1.14871, 1.648351, 38.058193], [3.91071, 1.051004, 23.200417], [3.91071, 1.051004, 31.178242], [3.91071, 1.051004, 39.156067], [3.845969, 1.082326, 0.548937], [1.742771, 4.410352, 22.102543], [1.742772, 4.410352, 30.080368], [1.742772, 4.410352, 38.058193], [4.504772, 3.813004, 23.200417], [4.504772, 3.813004, 31.178242], [4.504772, 3.813004, 39.156067], [4.440031, 3.844326, 0.548937], [0.774643, 0.267998, 24.645936], [0.774643, 0.267998, 32.623761], [0.774643, 0.267997, 40.601586], [2.116838, 3.029997, 24.645936], [2.116838, 3.029997, 32.623761], [2.116838, 3.029997, 40.601586], [1.148709, 1.648352, 27.189329], [1.14871, 1.648351, 35.167154], [1.14871, 1.648352, 43.144979], [3.91071, 1.051004, 26.091456], [3.91071, 1.051004, 34.069281], [3.91071, 1.051004, 42.047106], [1.742771, 4.410352, 27.189329], [1.742771, 4.410352, 35.167154], [1.742772, 4.410352, 43.144979], [4.504772, 3.813004, 26.091456], [4.504772, 3.813004, 34.069281], [4.504772, 3.813004, 42.047106], [4.878838, 5.193358, 20.657024], [4.878837, 5.193358, 28.634849], [4.878838, 5.193358, 36.612674], [4.878838, 5.193358, 44.590499], [3.536643, 2.431358, 28.634849], [3.536644, 2.431358, 36.612674], [3.536643, 2.431358, 44.590499], [0.064741, 5.492678, 22.65148], [0.064741, 5.492678, 30.629305], [0.064741, 5.492678, 38.60713], [2.82674, 2.730678, 22.65148], [2.82674, 2.730678, 30.629305], [2.82674, 2.730678, 38.60713], [2.762, 2.762, -0.0], [0.064741, 5.492678, 26.640393], [0.064741, 5.492678, 34.618218], [0.064741, 5.492678, 42.596043], [2.82674, 2.730678, 26.640393], [2.82674, 2.730678, 34.618218], [2.82674, 2.730678, 42.596043], [2.92975, 5.184312, 24.645936], [2.92975, 5.184312, 32.623761], [2.929749, 5.184312, 40.601586], [5.485732, 2.422311, 24.645936], [5.485732, 2.422311, 32.623761], [5.485732, 2.422311, 40.601586], [2.723731, 0.277044, 20.657024], [2.723731, 0.277044, 28.634849], [2.723731, 0.277044, 36.612674], [2.723731, 0.277043, 44.590499], [0.16775, 3.039043, 28.634849], [0.16775, 3.039043, 36.612674], [0.16775, 3.039043, 44.590499]]}, "structure_after_relaxing_A": {"symbols": ["O", "O", "O", "O", "O", "O", "O", "O", "O", "O", "O", "O", "O", "O", "O", "O", "O", "O", "O", "O", "O", "O", "O", "O", "O", "O", "O", "O", "O", "O", "O", "O", "O", "Al", "Al", "Al", "Al", "Al", "Al", "Al", "Al", "Sc", "Sc", "Sc", "La", "La", "La", "Y", "Y", "Y", "La", "La", "Y", "Y", "Y", "O", "O", "O", "O", "O", "O", "O", "O", "O", "O", "O", "O", "O", "O", "O", "O", "O", "O", "O", "O", "O", "O", "O", "O", "O", "O", "O", "O", "O", "O", "O", "O", "O", "O", "O", "O", "O", "O", "O", "Sc", "Sc", "Sc", "Sc", "Sc", "Sc", "Sc", "Sc", "Sc", "Sc", "Sc", "Sc", "Sc", "Y", "Y", "Y", "Y", "Y", "Y", "Y", "Y", "Y", "Y", "Y", "Y", "Y"], "cell": [[5.524, 0.0, 0.0], [0.0, 5.524, 0.0], [0.064741, -0.031323, 46.584955]], "positions": [[1.188312, 1.506628, 46.062215], [1.207925, 1.562559, 7.163665], [1.233035, 1.549325, 14.684562], [4.043067, 1.226102, 7.805119], [4.068274, 1.207063, 15.314947], [1.661912, 4.418807, 46.06583], [1.528017, 4.275118, 7.218171], [1.548649, 4.255654, 14.723291], [4.363159, 3.938661, 7.859624], [4.389375, 3.920918, 15.358251], [0.460528, 0.186158, 1.820042], [0.419506, 0.179243, 9.361787], [0.465053, 0.152046, 16.877181], [2.192037, 2.828077, 1.802705], [2.290437, 2.772963, 9.281686], [2.31446, 2.778552, 16.808013], [1.059651, 1.579882, 4.110593], [1.07857, 1.584495, 11.609972], [1.162133, 1.534161, 19.159847], [4.014218, 1.091789, 3.442962], [4.023199, 1.077585, 10.995107], [4.059141, 1.058678, 18.444589], [1.537288, 4.40781, 4.06106], [1.571427, 4.412245, 11.539828], [1.652854, 4.435631, 19.166794], [4.485503, 3.917256, 3.399456], [4.516056, 3.905335, 10.924963], [4.607313, 3.847674, 18.38172], [5.140802, 5.320511, 5.659617], [5.175119, 5.310587, 13.173147], [3.285614, 2.721533, 5.741976], [3.304189, 2.716867, 13.253248], [3.496093, 2.477932, 20.735222], [-0.002212, -0.012684, -0.106974], [0.023542, 5.51261, 7.511645], [0.048912, 5.484522, 15.02384], [2.785542, 2.75061, 7.511645], [2.810777, 2.742037, 15.027412], [0.02127, 5.502595, 3.746671], [0.035313, 5.506915, 11.267467], [0.041166, 5.492279, 18.787959], [2.768727, 2.754577, 3.762447], [2.797313, 2.744915, 11.267467], [2.881217, 2.74697, 18.79455], [2.80784, 5.33005, 1.811105], [2.822569, 5.33932, 9.353854], [2.84592, 5.328995, 16.874295], [5.502997, 2.438862, 1.872547], [5.527332, 2.477801, 9.347529], [0.033805, 2.444734, 16.81599], [2.748542, 0.159688, 5.668335], [2.772057, 0.15051, 13.181081], [0.049878, 3.024108, 5.680904], [0.067294, 3.012029, 13.187406], [0.141387, 3.042915, 20.595485], [1.126309, 1.676195, 22.089837], [1.14871, 1.648351, 30.080368], [1.153537, 1.64565, 38.051191], [3.901519, 1.060592, 23.189056], [3.91071, 1.051004, 31.178242], [3.917501, 1.061297, 39.16371], [4.031077, 1.096344, 0.270417], [1.749366, 4.433176, 22.098184], [1.742772, 4.410352, 30.080368], [1.742502, 4.412803, 38.056417], [4.483794, 3.843456, 23.204879], [4.504772, 3.813004, 31.178242], [4.502017, 3.818291, 39.156346], [4.551015, 3.876813, 0.319932], [0.778676, 0.287018, 24.641277], [0.774643, 0.267998, 32.623761], [0.776277, 0.276097, 40.60856], [2.097362, 3.046975, 24.661319], [2.116838, 3.029997, 32.623761], [2.100542, 3.036307, 40.58688], [1.154954, 1.650547, 27.200226], [1.14871, 1.648351, 35.167154], [1.130005, 1.66302, 43.153223], [3.919071, 1.070982, 26.081722], [3.91071, 1.051004, 34.069281], [3.900018, 1.046967, 42.057767], [1.739691, 4.417254, 27.195911], [1.742771, 4.410352, 35.167154], [1.743264, 4.415205, 43.150385], [4.498649, 3.828175, 26.089118], [4.504772, 3.813004, 34.069281], [4.482982, 3.833862, 42.039543], [4.956894, 5.245159, 20.619469], [4.877846, 5.19871, 28.633826], [4.878838, 5.193358, 36.612674], [4.9518, 5.229774, 44.64237], [3.537942, 2.436015, 28.636308], [3.536644, 2.431358, 36.612674], [3.514784, 2.459076, 44.510573], [0.075543, 5.505552, 22.643211], [0.064741, 5.492678, 30.629305], [0.068591, 5.495364, 38.610878], [2.792847, 2.743174, 22.686353], [2.82674, 2.730678, 30.629305], [2.824572, 2.733466, 38.601988], [2.829068, 2.768219, -0.142217], [0.068401, 5.503429, 26.63785], [0.064741, 5.492678, 34.618218], [0.070362, 5.494919, 42.609603], [2.82312, 2.741359, 26.64608], [2.82674, 2.730678, 34.618218], [2.798508, 2.731569, 42.56112], [2.937227, 5.197741, 24.645822], [2.92975, 5.184312, 32.623761], [2.935226, 5.18782, 40.598651], [5.466485, 2.434905, 24.636646], [5.485732, 2.422311, 32.623761], [5.470672, 2.425366, 40.610449], [2.745959, 0.283119, 20.665501], [2.722013, 0.28177, 28.639361], [2.723731, 0.277044, 36.612674], [2.740173, 0.268966, 44.575928], [0.16802, 3.044267, 28.636949], [0.16775, 3.039043, 36.612674], [0.158419, 3.031827, 44.654613]]}}, "run_times": ["r²SCAN relaxation of a strained layer in the DFT code, 4 runs (20 atoms): 95 to 141 s each on 16 vCPUs (Intel Xeon).", "r²SCAN bands and permittivity of a strained layer in the DFT code, 2 runs (20 atoms): 51 to 93 s each on 16 vCPUs (AMD EPYC).", "r²SCAN, HSE06, dielectric-dependent hybrid and spin–orbit levels of a strained layer in the DFT code, 2 runs (20 atoms): 94 to 231 s each on 16 vCPUs (AMD EPYC).", "r²SCAN relaxation of the superlattice (120 atoms): 241 s on 16 vCPUs (Intel Xeon)."]}